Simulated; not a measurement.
{"formula": "Sr2Ga7Sn", "space_group": "P-4m2", "property": "relaxed structure and formation energy", "method": {"name": "r²SCAN", "program": "dft", "known_error": "On alloys and other crystals with few anions or none in our tests, it missed measured formation enthalpies by 0.05 eV per atom and volumes by 1.5% on average. Its competing phases and elements may have used any of our builds. Put on one zero, their energies agreed within 0.13 meV per atom in nine of ten, but about one magnetic run in fifty ended in another state."}, "notes": ["A learned potential took the relaxation's first steps, and DFT finished it. No distortion of lower symmetry was looked for, except any that an order of spins or orbitals brings, so the crystal may be unstable against one.", "The values with spin–orbit coupling rest on a further run, with no atom moved. All the others leave it out.", "The hull is built from a list of measured and predicted phases of these elements, in the same method. Most of those were relaxed by a learned potential and then loosely by DFT, which in a few left the potential's cell as it was.", "The states at the Fermi level are averaged over about 0.1 eV.", "A label such as Ga1 counts that element's sites, in the structure's order.", "The formation energy is relative to fcc Sr (ferromagnetic in r²SCAN, unlike the real metal; the moments lower that metal by about 8 meV per Sr atom), α-Ga and grey Sn.", "Our list of phases has no other structure of this formula, so none was compared.", "r²SCAN puts grey tin, the reference for Sn, about 0.1 eV per atom too far below white tin, the metal (against the real difference in Mehl et al., arXiv:2010.07168). So a metal's formation energy can be about 0.1 eV too high for each Sn atom, as our fit to measured intermetallics also finds, with a wide scatter. That changes its energy above the hull only where elemental Sn is a competing phase."], "values": {"formation_energy_eV_per_atom": -0.425, "energy_above_hull_meV_per_atom": 39, "cohesive_energy_eV_per_atom": 3.1, "band_gap_eV": 0.0, "states_at_fermi_level_per_eV_per_atom": 0.25, "unenhanced_sommerfeld_coefficient_mJ_per_K2_per_mol_of_atoms": 0.59, "density_g_per_cm3": 5.82, "volume_Å3_per_atom": 22.29, "magnetic_order": "none", "formation_energy_with_spin_orbit_eV_per_atom": -0.425, "band_gap_with_spin_orbit_eV": 0.0, "states_at_fermi_level_with_spin_orbit_per_eV_per_atom": 0.25, "dimensions_of_bonding": 3, "is_polar": false, "nearest_neighbours_Å": {"Ga–Ga": 2.5, "Ga–Sn": 2.74, "Sr–Ga": 3.42}, "neighbours": {"Sr": "14 Ga at 3.42 to 3.60 Å and 2 Sn at 3.60 Å", "Ga1 and Ga2": "8 Ga (4 at 2.64 and 4 at 3.24 Å) and 4 Sr at 3.42 Å", "Ga3": "4 Ga at 2.74 Å, 4 Sn at 3.24 Å and 4 Sr at 3.60 Å [distorted cuboctahedron]", "Ga4": "3 Ga (1 at 2.50 and 2 at 2.74 Å), 2 Sn at 2.74 Å and 4 Sr at 3.48 Å", "Ga5": "5 Ga (1 at 2.50 and 4 at 2.64 Å) and 4 Sr at 3.46 Å", "Sn": "8 Ga (4 at 2.74 and 4 at 3.24 Å) and 4 Sr at 3.60 Å [distorted cuboctahedron]"}, "lowest_mixture_of_other_formulas": [{"formula": "SrGa4", "space_group": "I4/mmm", "share_of_atoms": 0.875, "formation_energy_eV_per_atom": -0.479, "structure_is_from": "the Materials Project"}, {"formula": "SrSn2", "space_group": "P6_3mc", "share_of_atoms": 0.075, "formation_energy_eV_per_atom": -0.604, "structure_is_by_analogy": true}, {"formula": "Sn", "share_of_atoms": 0.05}], "energy_above_that_mixture_meV_per_atom": 39}, "structure": {"cell": {"a": 4.577, "c": 10.643}, "sites": [["Sr", "2g", 0, 0.5, 0.2388], ["Ga", "1a", 0, 0, 0], ["Ga", "1b", 0.5, 0.5, 0], ["Ga", "1c", 0.5, 0.5, 0.5], ["Ga", "2g", 0, 0.5, 0.6412], ["Ga", "2g", 0, 0.5, 0.8759], ["Sn", "1d", 0, 0, 0.5]], "relaxed_in": "r²SCAN", "before_relaxation": {"source": "a calculated one from the Alexandria database", "space_group": "P-4m2", "cell": {"a": 4.612, "c": 10.87}, "sites": [["Sr", "2g", 0, 0.5, 0.2388], ["Ga", "1a", 0, 0, 0], ["Ga", "1b", 0.5, 0.5, 0], ["Ga", "1c", 0.5, 0.5, 0.5], ["Ga", "2g", 0, 0.5, 0.6422], ["Ga", "2g", 0, 0.5, 0.8762], ["Sn", "1d", 0, 0, 0.5]]}}, "notes_on_the_results": {"notes": ["The relaxed crystal is itself among the listed phases, one from Alexandria.", "No moments survive from a start with parallel spins."]}, "run_times": {"relaxation_and_ground_state": ["The learned potential PET-MAD, first guess at the structure, which DFT may not use (10 atoms): 14 s on 4 vCPUs (AMD EPYC).", "r²SCAN single point, 4 runs (10 atoms): from 9 s (144 k-points, light settings) to 20 s (384 k-points) on 4 vCPUs (AMD EPYC), summing to 60 s.", "r²SCAN relaxation (10 atoms, 192 k-points, 5 steps): 13 s on 16 vCPUs (AMD EPYC).", "r²SCAN single point with band energies (10 atoms, 196 k-points, bands at 121 k-points): 15 s on 16 vCPUs (AMD EPYC).", "r²SCAN single point with density of states (10 atoms, 147 k-points, 1,176-point k-mesh for the density of states): 12 s on 16 vCPUs (AMD EPYC).", "r²SCAN+SOC single point with density of states (10 atoms, 147 k-points, 1,176-point k-mesh for the density of states): 51 s on 16 vCPUs (AMD EPYC).", "Together these used 29 vCPU-minutes."]}}